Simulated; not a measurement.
{"formula": "UCo3", "space_group": "R-3m", "property": "relaxed structure and formation energy", "method": {"name": "r²SCAN", "program": "dft", "known_error": "On compounds of Pa to Cm in our tests, with or without rVV10, it missed over 50 measured formation enthalpies by 0.07 to 0.08 eV per atom and 147 volumes by 2.2% on average."}, "notes": ["A learned potential took the relaxation's first steps, and DFT finished it. No distortion of lower symmetry was looked for, except any that an order of spins or orbitals brings, so the crystal may be unstable against one.", "The values with spin–orbit coupling rest on a further run, with no atom moved and the spins started along c. All the others leave it out. With Pa to Cm we haven't tested the coupling's effect on the formation energy, which can differ much between functionals.", "The hull is built from a list of measured and predicted phases of these elements, in the same method. Most of those were relaxed by a learned potential and then loosely by DFT, which in a few left the potential's cell as it was.", "In our tests the cohesive energies of 22 transition metals missed by 0.4 eV per atom on average, and a compound carries its elements' errors in proportion.", "In our tests the cohesive energies of Th to Cm missed by up to 1 eV per atom.", "The states at the Fermi level are averaged over about 0.1 eV.", "A label such as U1 counts that element's sites, in the structure's order.", "A real form can lie above another if it is made at high pressure or temperature. DFT can also misrank two forms, as r²SCAN puts rutile above anatase, and hcp Co above bcc.", "r²SCAN puts the magnetic metals Cr, Fe and Co too low in energy beside many of their compounds, so one that has been made can seem unstable, most of all where that element is among its competing phases. In our tests, the formation energies of CoSb, Co₂P, Zr₂Co, HfCo₂, FeGe, FeSi and Cr₃Si lay about 0.1 to 0.2 eV per atom above measured ones, but those of Pt's alloys with Cr or Fe (CrPt₃, FePt, FePt₃ and Fe₃Pt) lay about as far below.", "A partly filled 5f shell has several states in r²SCAN, and a calculation can end in one that is up to 0.1 eV per atom above the lowest, with another gap and another ranking of the magnetic orders. In our tests, r²SCAN's volumes for metals with moments on uranium ran from 4% too small to 7% too large.", "The moments on uranium are the spins alone, without the orbital moment, which opposes the spin and is usually as large or larger. The real moments on uranium, and their order, may be quite different, and in many such metals they vanish.", "Uranium has no stable isotope, so this crystal is radioactive.", "DFT can miss strong correlation in the 5f bands of uranium, so the real states at the Fermi level may be quite different.", "r²SCAN can give a metal moments that are too large, or that the real one lacks, and can choose the wrong order."], "structure": {"cell": {"a": 4.775, "c": 25.173}, "sites": [["U", "3a", 0, 0, 0], ["U", "6c", 0, 0, 0.1388], ["Co", "3b", 0, 0, 0.5], ["Co", "6c", 0, 0, 0.3337], ["Co", "18h", 0.1663, 0.8337, 0.415]], "relaxed_in": "r²SCAN", "before_relaxation": {"source": "a calculated one from the Materials Project", "space_group": "R-3m", "cell": {"a": 4.795, "c": 24.365}, "sites": [["U", "3a", 0, 0, 0], ["U", "6c", 0, 0, 0.1406], ["Co", "3b", 0, 0, 0.5], ["Co", "6c", 0, 0, 0.3337], ["Co", "18h", 0.1663, 0.8337, 0.4164]]}}, "values": {"formation_energy_eV_per_atom": -0.064, "energy_above_hull_meV_per_atom": 10, "cohesive_energy_eV_per_atom": 4.98, "band_gap_eV": 0.0, "states_at_fermi_level_per_eV_per_atom": 1.06, "unenhanced_sommerfeld_coefficient_mJ_per_K2_per_mol_of_atoms": 2.49, "density_g_per_cm3": 12.47, "volume_Å3_per_atom": 13.81, "magnetic_order": "ferrimagnetic", "kind_of_order_is_decided_in_this_method": true, "net_moment_μB_per_formula_unit": 1.38, "formation_energy_with_spin_orbit_eV_per_atom": -0.097, "band_gap_with_spin_orbit_eV": 0.0, "states_at_fermi_level_with_spin_orbit_per_eV_per_atom": 1.08, "dimensions_of_bonding": 3, "is_polar": false, "nearest_neighbours_Å": {"Co–Co": 2.38, "U–Co": 2.76}, "neighbours": {"U1": "18 Co (6 at 2.76 and 12 at 3.15 Å) and 2 U at 3.49 Å", "U2": "12 Co (6 at 2.79, 3 at 2.84 and 3 at 3.16 Å) and 4 U (3 at 3.09 and 1 at 3.49 Å)", "Co1": "6 Co at 2.54 Å and 6 U at 2.84 Å [icosahedron]", "Co2": "9 Co (3 at 2.47, 3 at 2.48 and 3 at 2.76 Å) and 3 U at 2.76 Å", "Co3": "7 Co at 2.38 to 2.54 Å and 5 U (2 at 2.79, 2 at 3.15 and 1 at 3.16 Å) [icosahedron]"}, "lowest_mixture_of_other_formulas": [{"formula": "U2Co17", "space_group": "R-3m", "share_of_atoms": 0.633, "formation_energy_eV_per_atom": -0.034, "structure_is_by_analogy": true}, {"formula": "UCo", "space_group": "I2_13", "share_of_atoms": 0.367, "formation_energy_eV_per_atom": -0.128, "structure_is_from": "the Materials Project"}], "energy_above_that_mixture_meV_per_atom": 4}, "notes_on_the_results": {"notes": ["The formation energy is relative to α-U and ferromagnetic fcc Co (lower in r²SCAN than its usual form).", "The crystal lies 10 meV per atom above another structure of this formula, one built by analogy with a form of PaCo₃, in space group Pm-3m. That structure has a formation energy of −0.074 eV per atom and 13.1 Å³ per atom, and is listed with 4 atoms in its primitive cell. On its own mesh of k-points, that structure's gap is zero in r²SCAN.", "The relaxed crystal is itself among the listed phases, one from the Materials Project, and the Materials Project or the COD lists a sample in its space group."]}, "run_times": {"relaxation_and_ground_state": ["r²SCAN single point, 31 runs (12 atoms): from 43 s (242 k-points, light settings) to 12 min (242 k-points, spin-polarised, light settings) on 4 vCPUs, summing to 1.8 h.", "r²SCAN single point, 43 runs (spin-polarised): from 46 s (12 atoms, 578 k-points) to 8.9 min (24 atoms, 289 k-points) on 16 vCPUs (AMD EPYC), summing to 2.6 h.", "r²SCAN relaxation, 3 runs (spin-polarised): from 2.6 min (12 atoms, 256 k-points, 7 steps) to 19 min (24 atoms, 128 k-points, 8 steps) on 16 vCPUs (AMD EPYC), summing to 25 min.", "r²SCAN single point with band energies (12 atoms, 578 k-points, bands at 154 k-points, spin-polarised): 72 s on 16 vCPUs (AMD EPYC).", "r²SCAN single point with density of states (12 atoms, 108 k-points, 864-point k-mesh for the density of states, spin-polarised): 24 s on 16 vCPUs (AMD EPYC).", "r²SCAN+SOC single point with density of states (12 atoms, 108 k-points, 864-point k-mesh for the density of states): 3.5 min on 16 vCPUs (AMD EPYC).", "Together these used 58 vCPU-hours."]}}